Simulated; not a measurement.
{"formula": "CaRh3Sn6", "space_group": "Cmcm", "property": "orbital make-up of the electronic states", "method": {"name": "r²SCAN, with Löwdin's projections of the states", "program": "our DFT code", "known_error": "In our tests on 61 crystals, our DFT code and VASP agreed within 0.05 eV on a centre and 1 point on a share nine times in ten, but another choice of orbitals often changes a share by 10 to 60% of itself, and typically moves a centre by 0.1 eV, or by 0.3 for an early metal's d and 0.7 for a metal's p."}, "notes": ["Our DFT code projects the states on free atoms' orbitals, made orthogonal by Löwdin's method, and our own script averages over energy, so counts and shares are approximate.", "A shell's centre is the mean energy of the middle 80% of its filled states, over all its element's atoms, and its marks are the means around their 10% and 90% points. Its count includes its share of the bonds, so a formally empty shell has one too.", "Energies are from the Fermi level, and states are counted down to −12 eV, or −17 for Sn 5s and Sn 5p. A shell may have gaps between its marks, so its centre is a mean and needn't be a level. Weight in a distant band can pull a mark far out, and the centre too.", "Densities of states are of both spins, and are converged to about 5%, except beside narrow peaks and in dips. Those at the Fermi level are averaged over about 0.1 eV, so beside a steep edge they take in its tail.", "The rest of the states lies in shells that aren't named, such as most elements' outer s, or in no orbital, as between the atoms. Most metals' empty p shells aren't projected on, so their neighbours' counts and shares take in part of that weight.", "The empty d shell of Ca is projected on for the shares, and not for the counts.", "The d shell of Ca is wide enough to take in part of the neighbours' states, so its weight at the Fermi level can be too high.", "These states are calculated without spin–orbit coupling, which would split Sn 5p.", "The remaining notes are on the crystal's structure and ground state.", "r²SCAN puts grey tin, the reference for Sn, about 0.1 eV per atom too far below white tin, the metal (against the real difference in Mehl et al., arXiv:2010.07168). So a metal's formation energy can be about 0.1 eV too high for each Sn atom, as our fit to measured intermetallics also finds, with a wide scatter. That changes its energy above the hull only where elemental Sn is a competing phase."], "structure": {"cell": {"a": 7.938, "b": 26.293, "c": 4.315}, "sites": [["Ca", "4c", 0, 0.0885, 0.25], ["Rh", "4c", 0, 0.5374, 0.25], ["Rh", "8g", 0.1933, 0.7142, 0.25], ["Sn", "4c", 0, 0.2511, 0.25], ["Sn", "4c", 0, 0.6337, 0.25], ["Sn", "8g", 0.1911, 0.8313, 0.25], ["Sn", "8g", 0.2089, 0.4531, 0.25]], "relaxed_in": "r²SCAN", "starting_structure": "a guess, made by putting other elements into a known structure and scaling its cell"}, "values": {"filled_shells": {"Rh 4d": {"electrons_per_atom": 8.5, "centre_eV": -2.91, "lower_mark_eV": -5.1, "upper_mark_eV": -1.3}, "Sn 5s": {"electrons_per_atom": 1.5, "centre_eV": -7.63, "lower_mark_eV": -10.0, "upper_mark_eV": -3.0}, "Sn 5p": {"electrons_per_atom": 2.6, "centre_eV": -3.39, "lower_mark_eV": -7.4, "upper_mark_eV": -0.9}}, "states_at_the_fermi_level_per_eV_per_atom": 0.33, "mean_states_per_eV_per_atom_in_ranges_from_the_fermi_level": {"−1.5 to 0 eV": 0.45, "−0.3 to 0 eV": 0.29, "0 to 0.3 eV": 0.35, "0 to 1.5 eV": 0.42}, "shares_at_the_fermi_level_percent": {"Sn 5p": 48, "Rh 4d": 31, "Sn 5s": 11, "Ca 3d": 6, "the rest": 5}, "states_at_the_fermi_level_per_eV_per_atom_of_its_element": {"Ca 3d": 0.2, "Rh 4d": 0.34, "Sn 5s": 0.058, "Sn 5p": 0.26}}, "ground_state": {"method": "r²SCAN", "program": "our DFT code", "energy_above_hull_meV_per_atom": 53, "magnetic_order": "none"}, "notes_on_the_results": {"notes": ["Within 1.5 eV of the Fermi level the density of states, per eV and atom and averaged over about 0.1 eV, is highest (0.68) at the lower end of that range. Within 1.5 eV of the Fermi level it is lowest (0.27) at −0.20 eV."]}, "run_times": {"this_property": ["Our DFT code, r²SCAN single point with density of states, 2 runs (20 atoms, 200 k-points, 1,215-point k-mesh for the density of states): 2.0 to 2.5 min each on 16 vCPUs (Intel Xeon).", "Of these, the runs added for the analysis of the shells (methods run: r²SCAN) used 33 vCPU-minutes.", "Of these, the runs added for the analysis of the Fermi level (methods run: r²SCAN) used 39 vCPU-minutes.", "A calculation may also rest on runs that weren't added for it."]}}